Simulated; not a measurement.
{"material": "amorphous Al₀.₉Si₀.₁O₁.₅₅ on 4H-SiC", "family": "amorphous insulators on GaN and silicon carbide", "design": {"channel": "4H-SiC", "host": "Al", "guest": "Si", "share": 0.1, "nitrogen": 0}, "what": "one cell of amorphous Al₀.₉Si₀.₁O₁.₅₅", "formula": "Al44O76Si5", "method": "Quenched from the melt with the learned potential PET-MAD, which also gave the vibrations, and relaxed with its cell in r²SCAN (our DFT code). The gap with vibrations is from one snapshot, so its difference from the gap at rest is noisy. A gap is at Γ. It passes over one filled level for every 20 anions, and up to as many empty ones that are spread over fewer than ten atoms. Our DFT code is version 0.2.0, and VASP is version 6.6.1, in our patched build r10. PET-MAD gives forces in two ways, as the gradient of its energy and by a quicker direct prediction, which needn't agree with it. This cell was quenched with the gradient, and the glasses in the method's own check against measurements with the direct forces. The optical permittivity is from r²SCAN in VASP.", "check_against_measurements": {"summary": "Barriers for holes were compared with 18 photoemission values from three groups, mostly of simple oxides on GaN. A change of insulator within one group's values was 0.63 eV off, against 1.03 eV for predicting no change, but among the metal oxides alone it was hardly better than predicting no change. Barriers for electrons failed the same check (1.6 eV off, no better than no change), and oxynitrides, the interface's own dipole and the other properties are unchecked.", "properties": {"barrier for holes": {"bar": "missed, with an error in a change of 0.63 eV, where 0.5 was allowed and predicting no change gives 1.03", "least_change_taken_as_resolved": "0.65 eV"}}, "failed": {"barrier for electrons": "an error in a change of 1.63 eV, against a bar of 0.50 and 1.60 for predicting no change"}}, "known_limit": "Against 12 measured cases on GaN and SiC, ten of this method's conduction edges were within about 0.8 eV, as often high as low. MgO's was about 3 eV too low, and that of an oxide of Al and Ti 1.5 eV too high. So a change in the barrier for electrons between insulators was no better than predicting none.", "caveats": ["By our own rule, a cell is partly crystallised if its cations' strongest Bragg peak is over half a perfect crystal's. Glassy ones have 0.15 to 0.4 of it, and some lie between.", "The hybrid's gaps of these glasses can miss those of real films by about 2 eV either way. Silica's is 9.9 eV against a measured 8.9 (Afanas'ev and Stesmans, 2000), and MgO's barriers on GaN are 2.3 eV for holes and 0.1 for electrons, against a measured 1.2 and 2.8 (Supardan and colleagues, 2019)."], "quench_ps": 13.8, "partly_crystallised": false, "density_g_cm3": 2.898, "optical_permittivity_zz": 2.61, "gap_ev": {"r2scan": 4.602, "hse06": 5.685, "dielectric_dependent_pbe0": 7.782, "dielectric_dependent_pbe0_with_vibrations": 7.485}, "cations": {"Al": {"anions_around": 4.591, "median_bond_angstrom": 1.813}, "Si": {"anions_around": 4.2, "median_bond_angstrom": 1.638}}, "largest_force_left_ev_angstrom": 0.029, "structure_from_learned_potential": {"lattice_angstrom": [[11.331, 0.0, 0.0], [0.0, 11.331, 0.0], [0.0, 0.0, 11.331]], "sites_fractional": [["O", 0.4218, 0.7494, 0.8727], ["O", 0.1775, 0.4491, 0.9282], ["O", 0.3254, 0.5546, 0.7708], ["O", 0.5149, 0.4206, 0.1926], ["O", 0.6789, 0.0971, 0.4512], ["O", 0.2355, 0.6669, 0.5999], ["O", 0.6896, 0.3231, 0.8239], ["Al", 0.5638, 0.3488, 0.9075], ["O", 0.3184, 0.7847, 0.1701], ["O", 0.415, 0.5712, 0.5342], ["O", 0.9974, 0.3055, 0.4966], ["O", 0.373, 0.3377, 0.6235], ["O", 0.1651, 0.5449, 0.1624], ["O", 0.3663, 0.1219, 0.7314], ["Al", 0.9485, 0.9094, 0.3674], ["O", 0.0895, 0.9575, 0.0124], ["Al", 0.3052, 0.126, 0.2564], ["Al", 0.8331, 0.2637, 0.8412], ["Si", 0.8264, 0.73, 0.861], ["Al", 0.3217, 0.6694, 0.4491], ["O", 0.7638, 0.7572, 0.1587], ["Al", 0.7608, 0.9717, 0.4992], ["Al", 0.1699, 0.5946, 0.0073], ["Al", 0.4109, 0.9786, 0.7048], ["Al", 0.5577, 0.1062, 0.0904], ["Si", 0.6338, 0.8238, 0.7056], ["Al", 0.8987, 0.2381, 0.1462], ["O", 0.9624, 0.7768, 0.4479], ["O", 0.1096, 0.2109, 0.9477], ["Al", 0.4866, 0.2892, 0.2842], ["Al", 0.8397, 0.4844, 0.9951], ["Al", 0.9392, 0.7233, 0.1355], ["O", 0.9219, 0.3818, 0.899], ["O", 0.8629, 0.433, 0.3191], ["Al", 0.5667, 0.5738, 0.5673], ["Si", 0.4302, 0.2464, 0.7155], ["Al", 0.3267, 0.3056, 0.4724], ["O", 0.5625, 0.8856, 0.2427], ["O", 0.6923, 0.0579, 0.1731], ["O", 0.8619, 0.192, 0.2989], ["Al", 0.6532, 0.3684, 0.1375], ["O", 0.5849, 0.258, 0.0324], ["Al", 0.7074, 0.9008, 0.2193], ["O", 0.6295, 0.465, 0.648], ["Si", 0.9212, 0.6446, 0.4131], ["O", 0.847, 0.2589, 0.6826], ["Al", 0.42, 0.8476, 0.2609], ["O", 0.5588, 0.6508, 0.234], ["O", 0.2348, 0.9779, 0.5282], ["O", 0.2646, 0.3154, 0.1585], ["Al", 0.2493, 0.4393, 0.2522], ["Al", 0.7022, 0.3322, 0.6533], ["O", 0.7026, 0.9114, 0.6219], ["Al", 0.213, 0.6904, 0.226], ["Al", 0.1445, 0.2416, 0.0996], ["O", 0.3497, 0.9865, 0.3137], ["O", 0.5779, 0.7237, 0.024], ["O", 0.1813, 0.7211, 0.3838], ["O", 0.3272, 0.5775, 0.011], ["Al", 0.4835, 0.532, 0.2977], ["O", 0.4059, 0.7966, 0.4189], ["O", 0.7033, 0.5295, 0.0964], ["Al", 0.9999, 0.2379, 0.6406], ["Al", 0.7367, 0.4767, 0.4125], ["O", 0.4223, 0.3153, 0.8421], ["O", 0.9458, 0.5585, 0.0803], ["O", 0.9167, 0.7811, 0.9669], ["O", 0.7904, 0.6155, 0.4519], ["Al", 0.0565, 0.0013, 0.1679], ["Al", 0.0738, 0.3472, 0.8725], ["O", 0.0219, 0.3314, 0.1478], ["O", 0.5316, 0.9861, 0.9992], ["O", 0.3335, 0.5876, 0.3056], ["O", 0.9606, 0.6335, 0.2761], ["O", 0.906, 0.9754, 0.5431], ["Al", 0.0141, 0.0758, 0.9336], ["O", 0.0859, 0.329, 0.7239], ["O", 0.1642, 0.7115, 0.8776], ["Al", 0.0798, 0.437, 0.4757], ["O", 0.9683, 0.8706, 0.2108], ["Al", 0.8747, 0.3034, 0.4048], ["O", 0.2884, 0.8866, 0.7331], ["O", 0.24, 0.1903, 0.3986], ["Al", 0.5468, 0.132, 0.5239], ["O", 0.5879, 0.7102, 0.6393], ["O", 0.5059, 0.4906, 0.9307], ["O", 0.0412, 0.9722, 0.7902], ["Al", 0.141, 0.0849, 0.4597], ["O", 0.5882, 0.5133, 0.4147], ["Al", 0.1584, 0.9668, 0.6726], ["O", 0.8002, 0.5956, 0.8892], ["O", 0.9595, 0.1061, 0.0992], ["Al", 0.2888, 0.7234, 0.7781], ["O", 0.1816, 0.1026, 0.1675], ["O", 0.0176, 0.5789, 0.5046], ["Al", 0.3062, 0.5076, 0.6254], ["O", 0.5659, 0.2166, 0.657], ["O", 0.7969, 0.337, 0.0813], ["O", 0.1081, 0.4347, 0.3279], ["O", 0.4484, 0.1608, 0.1971], ["O", 0.2203, 0.4261, 0.5253], ["O", 0.4655, 0.2201, 0.4323], ["O", 0.469, 0.0, 0.5567], ["O", 0.0881, 0.1115, 0.6055], ["Al", 0.7153, 0.1407, 0.3023], ["Al", 0.9468, 0.8966, 0.6764], ["O", 0.5325, 0.9109, 0.7679], ["Al", 0.0056, 0.4827, 0.2119], ["Al", 0.3638, 0.9398, 0.4586], ["O", 0.6463, 0.2751, 0.2717], ["Al", 0.0758, 0.8166, 0.9561], ["O", 0.7899, 0.9262, 0.3516], ["O", 0.1007, 0.7277, 0.0894], ["O", 0.6917, 0.8007, 0.8423], ["Al", 0.3394, 0.461, 0.8979], ["O", 0.0813, 0.8387, 0.6232], ["O", 0.8815, 0.7722, 0.7375], ["Si", 0.6543, 0.662, 0.1326], ["Al", 0.4617, 0.6349, 0.97], ["Al", 0.1044, 0.7238, 0.5238], ["O", 0.056, 0.02, 0.3463], ["O", 0.3708, 0.3849, 0.3456], ["Al", 0.5399, 0.8543, 0.9227], ["O", 0.7517, 0.341, 0.4933], ["O", 0.881, 0.1282, 0.8805]]}, "structure_after_r2scan": {"lattice_angstrom": [[11.637, 0.18, 0.148], [0.18, 10.904, -0.037], [0.148, -0.037, 11.491]], "sites_fractional": [["O", 0.4157, 0.7825, 0.8998], ["O", 0.1788, 0.4521, 0.9194], ["O", 0.3182, 0.5722, 0.7575], ["O", 0.5227, 0.4238, 0.2077], ["O", 0.677, 0.091, 0.4564], ["O", 0.2108, 0.6313, 0.5464], ["O", 0.6863, 0.3397, 0.8287], ["Al", 0.5608, 0.3718, 0.9221], ["O", 0.362, 0.7557, 0.1478], ["O", 0.4058, 0.571, 0.5317], ["O", 0.9965, 0.2979, 0.5011], ["O", 0.3833, 0.345, 0.6247], ["O", 0.1898, 0.5353, 0.1501], ["O", 0.3706, 0.1285, 0.7355], ["Al", 0.9445, 0.9055, 0.3623], ["O", 0.0706, 0.9601, 0.0001], ["Al", 0.3117, 0.1253, 0.2464], ["Al", 0.8305, 0.2706, 0.846], ["Si", 0.8196, 0.7303, 0.8568], ["Al", 0.3141, 0.6639, 0.4337], ["O", 0.7655, 0.7617, 0.1496], ["Al", 0.7557, 0.9574, 0.494], ["Al", 0.1422, 0.6055, 0.9975], ["Al", 0.4, 0.9746, 0.7046], ["Al", 0.5726, 0.1175, 0.0978], ["Si", 0.6231, 0.8287, 0.7076], ["Al", 0.9058, 0.2505, 0.1725], ["O", 0.9576, 0.7565, 0.4146], ["O", 0.1065, 0.2153, 0.9621], ["Al", 0.4959, 0.2853, 0.2992], ["Al", 0.8509, 0.4892, 0.0051], ["Al", 0.9536, 0.7293, 0.1308], ["O", 0.9234, 0.3823, 0.9046], ["O", 0.854, 0.4561, 0.3727], ["Al", 0.5465, 0.5836, 0.5709], ["Si", 0.4363, 0.2538, 0.72], ["Al", 0.3283, 0.2898, 0.4786], ["O", 0.576, 0.9013, 0.248], ["O", 0.7079, 0.0678, 0.1698], ["O", 0.8629, 0.2004, 0.3145], ["Al", 0.6616, 0.3732, 0.151], ["O", 0.5983, 0.2742, 0.0391], ["Al", 0.717, 0.908, 0.2113], ["O", 0.6513, 0.4819, 0.6276], ["Si", 0.9017, 0.6129, 0.3989], ["O", 0.8473, 0.2551, 0.6916], ["Al", 0.4479, 0.8311, 0.2545], ["O", 0.5596, 0.6681, 0.2324], ["O", 0.2401, 0.9586, 0.5196], ["O", 0.2673, 0.2917, 0.1717], ["Al", 0.2667, 0.4314, 0.255], ["Al", 0.7, 0.328, 0.6631], ["O", 0.6937, 0.9066, 0.6177], ["Al", 0.2284, 0.6921, 0.2045], ["Al", 0.1465, 0.232, 0.1097], ["O", 0.3573, 0.9737, 0.2997], ["O", 0.5766, 0.7347, 0.0265], ["O", 0.1869, 0.7305, 0.3522], ["O", 0.2951, 0.6228, 0.9716], ["Al", 0.4969, 0.5444, 0.3038], ["O", 0.4129, 0.7833, 0.4066], ["O", 0.7069, 0.5341, 0.1003], ["Al", 0.9988, 0.2248, 0.6424], ["Al", 0.7238, 0.4876, 0.474], ["O", 0.4339, 0.3343, 0.841], ["O", 0.9817, 0.565, 0.0544], ["O", 0.9078, 0.7905, 0.9536], ["O", 0.7797, 0.6388, 0.467], ["Al", 0.0623, 0.9893, 0.1666], ["Al", 0.0752, 0.3474, 0.8752], ["O", 0.0304, 0.3362, 0.161], ["O", 0.5482, 0.0016, 0.0016], ["O", 0.3441, 0.5797, 0.297], ["O", 0.9468, 0.6125, 0.2561], ["O", 0.8978, 0.9554, 0.5306], ["Al", 0.9992, 0.0997, 0.967], ["O", 0.0799, 0.3053, 0.7337], ["O", 0.1366, 0.7225, 0.8717], ["Al", 0.0863, 0.4246, 0.4717], ["O", 0.9581, 0.8757, 0.203], ["Al", 0.8684, 0.3076, 0.4268], ["O", 0.2802, 0.8784, 0.7333], ["O", 0.2458, 0.174, 0.398], ["Al", 0.5496, 0.1225, 0.5341], ["O", 0.5623, 0.7165, 0.6509], ["O", 0.478, 0.5105, 0.9612], ["O", 0.0318, 0.9367, 0.767], ["Al", 0.1447, 0.069, 0.4529], ["O", 0.587, 0.5274, 0.4226], ["Al", 0.1531, 0.9384, 0.6542], ["O", 0.7972, 0.5957, 0.9007], ["O", 0.9694, 0.1161, 0.1208], ["Al", 0.2882, 0.7306, 0.8277], ["O", 0.1888, 0.0824, 0.1636], ["O", 0.0068, 0.5639, 0.4893], ["Al", 0.2927, 0.5085, 0.6158], ["O", 0.5702, 0.2171, 0.6637], ["O", 0.8102, 0.3477, 0.1026], ["O", 0.1264, 0.4415, 0.3275], ["O", 0.4593, 0.1623, 0.2023], ["O", 0.2134, 0.3934, 0.538], ["O", 0.4692, 0.2095, 0.4422], ["O", 0.4622, 0.9916, 0.5576], ["O", 0.0825, 0.0902, 0.5968], ["Al", 0.7246, 0.1337, 0.3114], ["Al", 0.9445, 0.8678, 0.6526], ["O", 0.5269, 0.9236, 0.7712], ["Al", 0.0454, 0.4929, 0.2002], ["Al", 0.3709, 0.9357, 0.4468], ["O", 0.6507, 0.2715, 0.2802], ["Al", 0.0419, 0.8484, 0.8969], ["O", 0.7913, 0.9384, 0.3426], ["O", 0.1125, 0.7357, 0.1058], ["O", 0.6874, 0.8038, 0.837], ["Al", 0.3357, 0.4837, 0.8894], ["O", 0.0766, 0.8183, 0.5899], ["O", 0.8746, 0.7552, 0.7298], ["Si", 0.6555, 0.6728, 0.1279], ["Al", 0.4303, 0.6741, 0.017], ["Al", 0.0923, 0.7063, 0.4806], ["O", 0.0593, 0.0073, 0.3432], ["O", 0.3695, 0.3706, 0.3529], ["Al", 0.5445, 0.8675, 0.9248], ["O", 0.7425, 0.3231, 0.5089], ["O", 0.8756, 0.1316, 0.8976]]}, "run_times": ["r²SCAN and HSE06 on the channel's crystal in our DFT code (8 atoms): 8 s on 16 vCPUs (Intel Xeon).", "melt and quench of the insulator on the channel with PET-MAD, 10 runs (292 atoms): 737 to 6,252 s each on 16 vCPUs (AMD EPYC, Intel Xeon).", "r²SCAN relaxation of the stack in our DFT code, 10 runs (388 atoms): 120 to 407 s each on 16 vCPUs (AMD EPYC, Intel Xeon).", "melt, quench and vibrations of the glass with PET-MAD, on its energy's gradient, 6 runs (125 atoms): 4,463 to 4,611 s each on 4 vCPUs (AMD EPYC).", "r²SCAN relaxation of the glass in our DFT code, 6 runs (125 atoms): 143 to 1,448 s each on 16 vCPUs (AMD EPYC, Intel Xeon).", "levels of the glass in our DFT code, once with HSE06 and twice with dielectric-dependent PBE0, 6 runs (125 atoms): 157 to 767 s each on 16 vCPUs (AMD EPYC, Intel Xeon)."]}